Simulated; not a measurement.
{"formula": "YbBr3", "space_group": "C2/m", "property": "refractive index and optical absorption", "method": {"name": "r²SCAN+rVV10 by independent particles, moved to HSE06's gap, without excitons, local fields, phonons or spin–orbit coupling", "program": "dft", "known_error": "We have no test on compounds of ytterbium, and in our tests on 54 other crystals with direct gaps over 1.2 eV, it missed the refractive index measured below the gap by 3% on average."}, "notes": ["Spin–orbit coupling, which is left out, splits a partly filled f shell, and may change the gap and this spectrum markedly.", "The onsets share the error of HSE06's gap. We have no test on such magnets, and in our tests on 44 magnetic insulators of 3d metals HSE06 missed the measured gap by 0.7 eV on average.", "Coordinates of k are in the reciprocal axes of the conventional cell.", "The remaining notes are on the crystal's structure and ground state.", "r²SCAN binds trivalent Yb too weakly, by about 0.6 eV for each Yb atom beyond its usual error, and divalent YbCl₂ by 0.4, in our tests against measurement. It also puts Yb's filled 4f levels too high, which narrows the gap of a compound of divalent Yb or closes it.", "The ground state's two gaps alone don't show whether spin–orbit coupling has inverted the bands.", "Beside the open 4f shell of trivalent Ce, Eu or Yb, the gap in r²SCAN+rVV10 usually opens at the 4f levels, and was 4 to 8 times too narrow in our tests on five oxides.", "With spin–orbit coupling a gap in r²SCAN+rVV10 is usually too narrow, unless the bands are inverted, so it needn't be nearer the real one than the gap without.", "r²SCAN+rVV10 can choose the wrong magnetic order, or give one to a crystal that really has none."], "caution": "Some of these results are doubtful; see the notes after them.", "values": {"refractive_index_at_long_wavelengths": 1.98, "electronic_permittivity": 3.91, "refractive_index_at_589_nm": 2.21, "refractive_index_at_589_nm_by_polarisation": {"nearly perpendicular to the ab plane": 2.19, "along b": 2.2, "at 7° from a": 2.23}, "birefringence_at_long_wavelengths": 0.011, "birefringence_at_589_nm": 0.036, "abbe_number": null, "onset_of_direct_absorption_at_1_per_μm_eV": 2.52, "onset_above_band_gap_eV": 0.04, "onset_of_direct_absorption_at_10_per_μm_eV": 2.58, "direct_absorption_at_589_nm_per_μm": 0, "efficiency_of_an_ideal_solar_cell_0.5_μm_thick_by_direct_absorption_percent": 11.9}, "structure": {"cell": {"a": 7.006, "b": 12.118, "c": 6.613, "beta": 110.62}, "sites": [["Yb", "4g", 0, 0.1662, 0], ["Br", "4i", 0.2364, 0, 0.2511], ["Br", "8j", 0.247, 0.1715, 0.7543]], "relaxed_in": "r²SCAN+rVV10", "starting_structure": "a guess, made by putting other elements into another crystal's structure, and relaxing or resizing it with learned potentials"}, "ground_state": {"method": "r²SCAN+rVV10", "program": "dft", "energy_above_hull_meV_per_atom": 0, "magnetic_order": "antiferromagnetic", "kind_of_order_is_decided_in_this_method": false}, "notes_on_the_results": {"notes": ["The shift to HSE06's gap, of 2.14 eV, is probably set by d or f levels. It would then be false for the other transitions, and this spectrum far from the real one.", "Every transition is moved up by 2.14 eV, which makes the least direct gap 2.52 eV, as in HSE06. The band gap in HSE06 is 2.48 eV, and without phonons nothing is absorbed between the two.", "The transition across r²SCAN+rVV10's least direct gap, at a point near k = (0.03, 0, −0.33), is weak: its Kane energy 2|p|²/m is 0.03 eV, as a mean over polarisations. That is summed over the 2 transitions within about 0.03 eV of the lowest. No transition at that point up to 3.0 eV higher has a mean Kane energy of 1 eV. But absorption is strong just above that gap, so the transition across the least direct gap doesn't describe the edge.", "The polarisations' onsets lie close together: their spread, from where one reaches 1 per μm to where all do, is 0.02 eV.", "Up to 10 eV, the mean ε₂, smoothed by 0.1 eV, has peaks of 5.1 at 2.8 eV, 0.57 at 5.2 eV and 6.1 at 7.8 eV.", "The mean index rises by 0.7873 from 656 to 486 nm, for an Abbe number of 1.5, which doesn't count, since the crystal absorbs at or near those wavelengths.", "Sunlight (AM1.5G) offers 6.5 mA/cm² above the band gap of 2.48 eV, of which a film 500 nm thick on a mirror, with no reflection at its front, absorbs 5.9. With only the radiative loss of a perfect absorber with that gap, a film's efficiency would be 11.9%. That is as uncertain as the absorption near the edge.", "The shift exceeds the gap that it corrects, so the strength of the absorption near the edge is uncertain. Where that absorption is strong, the index is uncertain too, even at long wavelengths. In a magnet one shift for all transitions is crude, and those within an ion's own shell, which colour many such crystals, are missing. Local fields would lower the index and the absorption most for light polarised perpendicular to its layers. In our tests on four layered semiconductors, that index less the one within the layers was 0.2 to 0.6 too high, so a large birefringence may be half the real one, and a small one many times too small or of the wrong sign. r²SCAN+rVV10 misplaces the f levels of Yb, so the transitions from or to them are unreliable.", "The remaining notes are on the crystal's structure and ground state.", "The magnetic order is undecided, since the states that were compared may fill their orbitals differently."]}, "run_times": {"this_property": ["HSE06 single point with band energies (8 atoms, 30 k-points, bands at 6 k-points, spin-polarised): 5.4 min on 16 vCPUs (AMD EPYC).", "r²SCAN+rVV10 single point with independent-particle optics, 2 runs (8 atoms, 135 k-points, spin-polarised): 94 s (1 k-point for the optics, 22 empty bands) and 4.2 min (56 empty bands, k·p interpolation between the k-points) on 16 vCPUs (AMD EPYC).", "Together these used 3.0 vCPU-hours."]}}